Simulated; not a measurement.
{"formula": "La2WO6", "space_group": "P2_12_12_1", "property": "lattice thermal conductivity", "of": {"temperature_K": 600}, "method": {"name": "the phonons' Boltzmann equation with three-phonon, four-phonon and isotope scattering, and wave-like tunnelling between branches, on forces from r²SCAN", "program": "The DFT code, phono3py 4.13 and FourPhonon 1.3, with our own scripts for the force constants", "known_error": "In our tests near 300 K, some in PBEsol, crystals that were too anharmonic for this method or had imaginary modes came out at 0.3 to 4 times the measured value."}, "notes": ["The crystal is taken as perfectly ordered, and any mixing of its elements on one kind of site, as in a solid solution, would usually lower the conductivity, and greatly if their masses differ widely.", "An element's sites are numbered in the order in which the structure lists them.", "Wavevectors q are in the reciprocal axes of the conventional cell.", "The values leave out spin–orbit coupling.", "The remaining notes are on the crystal's structure and ground state.", "In a wide-gap oxide of Ti, V, Nb, Ta, Mo or W, the gap in r²SCAN is typically 0 to 15% below the measured edge of absorption, by our tests."], "caution": "Some of these results are doubtful; see the notes after them.", "values": {"conductivity_W_per_m_K": null}, "structure": {"cell": {"a": 7.517, "b": 10.39, "c": 12.809}, "sites": [["La", "4a", 0.02, 0.2229, 0.4131], ["La", "4a", 0.0676, 0.0844, 0.9154], ["La", "4a", 0.2367, 0.0476, 0.1739], ["La", "4a", 0.2387, 0.5544, 0.3657], ["W", "4a", 0.0353, 0.3778, 0.1308], ["W", "4a", 0.051, 0.7287, 0.819], ["O", "4a", 0.0011, 0.2928, 0.8162], ["O", "4a", 0.0227, 0.5576, 0.7701], ["O", "4a", 0.0256, 0.2033, 0.081], ["O", "4a", 0.0286, 0.9433, 0.0704], ["O", "4a", 0.0496, 0.5451, 0.2069], ["O", "4a", 0.0986, 0.9474, 0.4814], ["O", "4a", 0.1514, 0.2485, 0.6107], ["O", "4a", 0.1746, 0.6571, 0.9351], ["O", "4a", 0.1747, 0.3042, 0.2485], ["O", "4a", 0.1768, 0.8821, 0.8505], ["O", "4a", 0.1788, 0.8518, 0.2943], ["O", "4a", 0.2509, 0.5897, 0.5556]], "relaxed_in": "r²SCAN", "starting_structure": "a calculated one from the Materials Project"}, "ground_state": {"method": "r²SCAN", "program": "dft", "energy_above_hull_meV_per_atom": 7, "magnetic_order": "none"}, "notes_on_the_results": {"notes": ["The conductivity isn't settled, since at 600 K the calculated widths of its phonons are on average 9.7% of their frequencies, and we trust this perturbation theory only up to 8%. The fitted force constants give no imaginary phonon.", "The solution itself came to 0.89 W/(m K), as a mean over directions. That and the figures below may be far off, and count as no values. In our tests, crystals that were too anharmonic mostly came out at 0.4 to 0.9 times their measured conductivities, but CuI at 4 times. The force constants were fitted to the forces in 70 randomly displaced supercells, with Born charges found by perturbation theory with r²SCAN.", "By direction, the solution came to 0.93 W/(m K) along a, 0.83 along b and 0.92 along c.", "The heat capacity is 2.78 MJ/(m³ K). In displacements as large as classical thermal motion's, the cubic forces are 21% of the harmonic ones. The strongest bonds set that figure, which says little of a loosely held atom. Over all the modes, most of which carry little heat, the phonons' widths are on average 9.7% of their frequencies. Four-phonon collisions make 19% of the scattering of those that carry the heat.", "Half of the heat is carried by phonons below 50 cm⁻¹, and nine tenths below 447, in a spectrum that reaches 881 and whose widest gap runs from 805 to 867. Half is carried by free paths of over 0.92 nm, in modes that hold 0.92% of the heat capacity. Half is carried by phonons that are faster than 1.4 km/s, and half by those that live longer than 0.76 ps. These medians follow whichever modes still carry the heat, so more scattering can raise them.", "By frequency, in steps of 100 cm⁻¹ from zero, the shares of the heat are 69, 11, 5, 4, 4, 2 and 4%, with 2% above 700. By branch, counted from the lowest at each wavevector, the first 6 carry 12, 26, 1, 3, 2 and 4%, and the other 210 together 51%.", "These are the 8 modes with the largest shares of the heat on this mesh of 45 wavevectors, each with its number of equivalent wavevectors, its frequency, speed and lifetime, and their joint share: branch 2 at q = (0, 0, 1/3), ×2, 23 cm⁻¹, 2.5 km/s, 6.8 ps, 10.8%; branch 2 at q = (1/5, 0, 0), ×2, 24 cm⁻¹, 2.6 km/s, 4.0 ps, 6.9%; branch 7 at q = (0, 0, 1/3), ×2, 46 cm⁻¹, 3.9 km/s, 1.3 ps, 5.0%; branch 2 at q = (0, 1/3, 0), ×2, 26 cm⁻¹, 2.3 km/s, 2.6 ps, 4.6%; branch 1 at q = (1/5, 0, 0), ×2, 21 cm⁻¹, 2.5 km/s, 1.7 ps, 2.8%; branch 6 at q = (1/5, 0, 0), ×2, 50 cm⁻¹, 2.7 km/s, 1.4 ps, 2.6%; branch 1 at q = (1/5, 0, 1/3), ×4, 29 cm⁻¹, 2.3 km/s, 0.97 ps, 2.4%; branch 1 at q = (0, 0, 1/3), ×2, 19 cm⁻¹, 2.1 km/s, 2.0 ps, 2.2%. The modes nearest Γ also stand for the longer waves that the mesh misses, so their shares, and those of the lowest frequencies, depend on the mesh. The four-phonon rates are sampled at random, so the lifetime and share of a mode that is scattered mostly that way can be far off.", "It would be 5% higher without four-phonon scattering, the same with one isotope of each element, and the same by relaxation times, which treat every collision as resisting the flow. Tunnelling between modes gives 86% of it, or 0.77 W/(m K), which is left out of the shares of the heat above. Our own correction for the longest sound waves, which phono3py's mesh samples poorly, gives 2% of the conductivity. In grains of 100 nm, whose walls scatter every phonon, it is 0.89 W/(m K), or 100% as much. That includes 0.77 W/(m K) of tunnelling, which was calculated again with the walls' scattering added to the modes' widths. Of the heat in those grains, tunnelling aside, half is carried below 52 cm⁻¹ and nine tenths below 456, and the lowest three branches carry 38%. With tunnelling, the conductivity within such a grain is 0.92 W/(m K) along a, 0.83 along b and 0.91 along c. Tunnelling isn't calculated again for the mean values without four-phonon scattering and with one isotope of each element, but is held at 0.77 W/(m K).", "By the fitted force constants, the lowest optical mode at Γ is 40 cm⁻¹, with 60% of its kinetic energy on La (29% on La3 and 24% on La4), 30% on O and 10% on W; and the lowest mode of the waves that double the cell, at q = (0, 0, 1/2), is 27 cm⁻¹, moving the atoms mostly along b, with 57% of its kinetic energy on La (17% on La4 and 17% on La3), 26% on W (15% on W2 and 11% on W1) and 17% on O. Under 40 cm⁻¹ the fit can be off by tens of cm⁻¹, and can hide a weak instability. A mode can be low because its atoms are heavy, so these shares needn't show which atom is held most loosely.", "At 600 K its phonons are strongly damped. Heat then also shifts their frequencies, which is left out, and can change the value by a third or more.", "A separate calculation of its harmonic spectrum, by frozen waves, found no imaginary mode at its own wavevectors.", "The remaining notes are on the crystal's structure and ground state.", "The crystal lies 7 meV per atom above another structure of this formula, one from the Materials Project in space group P2_12_12_1 too but with its atoms arranged differently."]}, "run_times": {"this_property": ["Drawing of randomly displaced supercells: 13 s on 4 vCPUs (AMD EPYC).", "r²SCAN single point, 56 runs: from 42 s (216 atoms, 1 k-point) to 10 min (288 atoms, 2 k-points) on 4 vCPUs, summing to 3.4 h.", "r²SCAN single point, 16 runs: from 52 s (216 atoms, 4 k-points) to 4.1 min (360 atoms, 2 k-points) on 16 vCPUs, summing to 33 min.", "r²SCAN single point, 2 runs: 4 s (360 atoms, 1 k-point) and 5 s (216 atoms, 4 k-points) on one H100 GPU.", "r²SCAN DFPT permittivity and Born charges with their ground state (72 atoms, 12 k-points, further k-points of its own for the field's response): 7 s on one H100 GPU.", "phono3py and FourPhonon, phonon Boltzmann transport with three-phonon scattering and randomly sampled four-phonon processes, after a fit of force constants to given forces (72 atoms, 45 three-phonon q-points): 42 min on 32 vCPUs (Intel Xeon).", "Together these used 45 vCPU-hours and 16 s of an H100."]}}